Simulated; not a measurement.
{"formula": "BiB3O6", "space_group": "C2", "property": "the elastic constants, and the bulk, shear and Young's moduli", "method": {"name": "small strains, starting from the crystal as relaxed in LAK", "program": "VASP 6.6.1", "run_in": "LAK", "as_run": ["VASP strained the relaxed crystal, in LAK."], "by_quantity": ["bulk modulus: LAK, Hill's mean"], "in_general": "The cell is strained slightly along each independent direction, its atoms are relaxed, and the elastic constants are read from the stresses, in the ground state's own method and magnetic order. The moduli are Hill's means for a dense polycrystal at 0 K. They say how a perfect crystal gives at first, and nothing of when it yields or breaks. Our DFT code, VASP or ABINIT gives the forces and stresses, and our own scripts fit the constants to them. Outside our DFT code they also relax the atoms, and they correct VASP's stress for its cutoff."}, "notes": ["VASP strained the relaxed crystal, in LAK."], "caution": "Some of these results are doubtful; see the notes after them.", "structure": {"cell": {"a": 7.113, "b": 5.095, "c": 6.583, "beta": 105.66}, "sites": [["Bi", "2a", 0, 0, 0], ["B", "2b", 0, 0.7088, 0.5], ["B", "4c", 0.2481, 0.5542, 0.3065], ["O", "4c", 0.0947, 0.8831, 0.6825], ["O", "4c", 0.1467, 0.5423, 0.4511], ["O", "4c", 0.2099, 0.7014, 0.1261]], "relaxed_in": "LAK", "starting_structure": "a measured one from the Crystallography Open Database"}, "values": {"bulk_modulus_in_GPa": 56, "shear_modulus_in_GPa": 32, "Young's_modulus_in_GPa": 80}, "notes_on_the_results": {"notes": ["Elastic constants in GPa (atoms relaxed under strains of about 1%, x along a and y in the plane of a and b): C₁₁ = 218, C₁₂ = 72.4, C₁₃ = 66.6, C₂₂ = 52.1, C₂₃ = 16.3, C₃₃ = 132, C₄₄ = 16.6, C₅₅ = 77.8, C₆₆ = 74.2, C₁₅ = −61.6, C₂₅ = 10.5, C₃₅ = −55.2, C₄₆ = −5.7.", "A polycrystal, by Hill's mean: bulk modulus 56.4 GPa, shear modulus 31.6 GPa, Young's modulus 79.8 GPa, Poisson's ratio 0.26. The crystal is so anisotropic that the mean is only a rough guide, since Reuss's and Voigt's bounds put the bulk modulus between 33.8 and 79.1 GPa and the shear modulus between 13.0 and 50.1 GPa."]}, "run_times": {"this_calculation": ["The learned potential PET-OMat, finite-difference Hessian to precondition DFT's relaxation, 9 runs (10 atoms): 10 to 12 s each on 4 vCPUs (AMD EPYC), summing to 1.7 min.", "VASP, LAK relaxation in a fixed cell for the elastic constants, 9 runs (10 atoms, 192 k-points): from 65 s (2 steps) to 7.8 min (6 steps) on 16 vCPUs, summing to 35 min.", "Together these used 9.5 vCPU-hours."]}}